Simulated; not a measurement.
{"formula": "Y3CuGeS7", "space_group": "P6_3", "property": "point defect", "of": {"defect": "Ge vacancy"}, "method": {"name": "r²SCAN supercell at one k-point, searched from several starting structures in PBEsol, corrected for its size, and set against HSE06's band edges", "program": "VASP 6.6.1, with our DFT code for the band edges and the permittivity, and pydefect 0.10.1 for the correction"}, "notes": ["Charges from +2 to −4 were calculated, in a supercell of 48 atoms whose images lie 9.8 Å apart. There, at one mean-value k-point, away from Γ, VASP relaxed 46 defect structures with PBEsol, and then, with r²SCAN, the best at each charge that the defect held. A relaxation stops, often at its first step in the second functional, once it is predicted to gain under 4 meV more in the first or 8 meV in the second, and that gain is counted. One that runs out of steps may have up to 50 meV left. The size correction (after Kumagai and Oba) uses a static permittivity of 14.6 to 16.4 by axis.", "At a charge of −2 or above, the vacancy's holes can bond the anions around it in many ways. So further starting structures brought those anions together, or moved one towards the empty site. The most promising new structures, if any, were also relaxed in r²SCAN, and count where it finds them clearly lower. A still lower one isn't ruled out.", "The remaining notes are on the crystal's structure and ground state.", "r²SCAN puts Cu's and Ag's filled d levels too high, so such a compound's gap is typically 0.6 to 1.1 eV too narrow, and can close."], "caution": "Some of these results are doubtful; see the notes after them.", "structure": {"cell": {"a": 9.844, "c": 5.855}, "sites": [["Y", "6c", 0.1359, 0.3582, 0], ["Cu", "2a", 0, 0, 0.0673], ["Ge", "2b", "1/3", "2/3", 0.4185], ["S", "2b", "1/3", "2/3", 0.7929], ["S", "6c", 0.0987, 0.577, 0.2593], ["S", "6c", 0.1013, 0.2581, 0.5462]], "relaxed_in": "r²SCAN", "starting_structure": "a calculated one from the Materials Project"}, "values": {"host_band_gap_eV": 2.86, "stable_charges": [2, 1, 0, -2, -4], "further_charges_may_be_stable": true, "transition_levels": [{"charges": "+2/+1", "above_valence_band_eV": 1.03, "below_conduction_band_eV": 1.83}, {"charges": "+1/0", "above_valence_band_eV": 1.15, "below_conduction_band_eV": 1.71}, {"charges": "0/-2", "above_valence_band_eV": 1.23, "below_conduction_band_eV": 1.63}, {"charges": "-2/-4", "above_valence_band_eV": 1.67, "below_conduction_band_eV": 1.19}], "formation_energy_with_fermi_level_at_valence_band_top_eV": {"+2": 0.5, "+1": 1.53, "0": 2.67, "-2": 5.13, "-4": 8.47}, "formation_energy_with_fermi_level_in_mid_gap_eV": 2.27, "growth_for_these_energies": {"favours_the_defect": "most", "chemical_potentials_from_elements_at_0_K_eV": {"Ge": -1.36}, "in_equilibrium_with": ["elemental S", "solid Y₂S₃ (structure by analogy)", "solid Cu₃GeS₄ from Alexandria"]}, "opposite_growth": {"chemical_potentials_from_elements_at_0_K_eV": {"Ge": 0.0}, "in_equilibrium_with": ["elemental Ge"], "adds_to_formation_energy_eV": 1.36}, "unpaired_electrons": {"+2": 0, "+1": 1, "0": 0, "-2": 0, "-4": 0}}, "ground_state": {"method": "r²SCAN", "program": "our DFT code", "energy_above_hull_meV_per_atom": 0, "magnetic_order": "none"}, "notes_on_the_results": {"notes": ["Aligned by the mean electrostatic potential, HSE06's valence-band top lies 0.52 eV below r²SCAN's, and its conduction-band bottom 0.19 eV above r²SCAN's, whose gap is 2.15 eV with the supercell's settings. Unless it is said below, a deep level stays put while those edges move, so its depth changes by that edge's shift.", "The level (0/−2) is where those two charges cross, but the charge −1 may be stable between them, since its hole might trap itself in so polar a crystal, and no distortion that would trap it was calculated. The charge of 0 may not be stable at all, since the state at a charge of −1 may lie lower. The level (−2/−4) takes more than one electron at once (negative U), and there the charge −3 lies 0.31 eV higher with its hole self-trapped (and its self-interaction taken out).", "At a charge of −4, its 4 nearest S (at first 2.19 to 2.22 Å away) move about 0.1 Å outwards. At a charge of −2, its 4 nearest S (at first 2.19 to 2.22 Å away) move by up to 0.3 Å outwards and 0.6 Å inwards, and two S have formed a bond of 2.09 Å. At a charge of 0, one S atom nearby moves 1.7 Å, into the empty site, and then has 2 S at 2.06 Å. At a charge of +1, with one unpaired electron and 71% of the atoms' spin on two S, one S atom nearby moves 2.1 Å, into the empty site, and then has 2 S at 2.08 Å. At a charge of +2, one S atom nearby moves 2.1 Å, into the empty site, and then has 3 S at 2.06 to 2.09 Å.", "The following capture's numbers are only for information, and aren't settled, since one of its two states is never stable. At a charge of −3 the defect can capture an electron from the conduction-band bottom, which frees 1.50 eV. The atoms then move, by 2.5 amu^½ Å in mass-weighted distance, and give 0.43 eV to phonons, so the emission peaks at 1.07 eV. Of that relaxation, 0.20 eV is the correction for the cell's size, mostly for the ions' polarisation beyond it. The motion and its forces are only those within the cell. By the forces that set off that motion, the phonons' mean energy is 23 meV, and so the Huang–Rhys factor is 19. That makes the band 0.23 eV wide at half its height in the cold, and 0.36 eV at 300 K. The two states' parabolas cross 0.66 eV up, which is the classical barrier to capture without light. Any error in HSE06's gap passes into these energies. This capture is at the level (−3/−4), 1.36 eV above the valence-band top and 1.50 eV below the conduction-band bottom. That isn't among the levels above, since the state at a charge of −3 misses being stable by 0.31 eV where it comes nearest. In that state the hole traps itself. 40% of its orbital is on one S, with 20% in all on two more S and 11% on one Cu, up to 4.7 Å away. The first S's 3 bonds to Y, of 2.63 to 2.76 Å, lengthen by between 0.06 and 0.12 Å.", "These further numbers aren't settled. A state at a charge of −1 isn't counted, since this method can't put a further, loosely held hole on the same footing as the trapped first one. If it is counted, then by r²SCAN's own states, at +2, +1, 0, −1, −2, −3 and −4, without the trapped one, the metastable (−1/−2) lies 1.09 eV above the valence-band top.", "With the Fermi level at the valence-band top, the formation energy is 7.11 eV at a charge of −3. By these runs that charge is never stable.", "With the Fermi level less than 0.74 eV below the conduction-band bottom its energy is below zero, so it would form until it had pushed the Fermi level back.", "The size correction reaches 2.6 eV, so the energy at a charge of −4 is less sure. The charge +1 is stable by only 0.06 eV, which is within this method's error, so it may not be stable at all. At a charge of +2 it has in effect become S on Ge's site beside a vacancy of S. No barrier to that change was calculated, so a plain vacancy may persist, with other levels. Only the nearest neighbours are listed, so longer bonds may be left out. HSE06 often makes so wide a gap too narrow, by a few tenths of an eV or, in the widest, by over 2 eV, so levels may lie further from one edge or both than is given, and one just inside the true gap may be missed. The edges' error also passes into the formation energies of charged states, and of those with a shallow or localised carrier."], "on_the_method": {"known_error": "This sort of defect wasn't checked systematically, but donors' levels deeper than 0.1 eV were 0.4 eV from measured ones on average, and anion vacancies' 0.6 eV; formation energies were 0.5 eV off for Schottky and Frenkel pairs, nearly all in halides, and a like calculation of neutral oxygen vacancies was 0.8 eV off."}}, "run_times": {"this_property": ["Our DFT code, r²SCAN single point (24 atoms, 36 k-points): 18 s on 4 vCPUs (AMD EPYC).", "Our DFT code, HSE06 single point with band energies (24 atoms, 36 k-points, bands at 3 k-points): 3.8 min on 16 vCPUs (AMD EPYC).", "Our DFT code, r²SCAN single point with band energies (24 atoms, 45 k-points, bands at 4 k-points): 28 s on 4 vCPUs (AMD EPYC).", "Our DFT code, r²SCAN DFPT Γ-point phonons, permittivity and Born charges with their ground state (24 atoms, 45 k-points, further k-points of its own for the field's response): 2.0 min on 16 vCPUs (AMD EPYC).", "pydefect, finite-size charge corrections, 49 runs: 2 to 6 s each on 4 vCPUs (AMD EPYC), summing to 2.1 min.", "Its runs, timed or not, include those on the perfect crystal, and any on an element, but not those behind its hull of competing phases."]}}